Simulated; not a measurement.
{"formula": "Ac2NiSnO6", "space_group": "P2_1/c", "property": "effective masses", "method": {"name": "r²SCAN+U without spin–orbit coupling or phonons, as the bare bands' conductivity masses, averaged over each edge's carriers at 300 K", "program": "The DFT code and BoltzTraP2 26.3.1", "known_error": "We have no test on magnets, whose masses depend strongly on the functional and the U."}, "notes": ["A carrier's mass is the harmonic mean over directions.", "The distance to the next band is the least at one k-point, among the states within 0.1 eV of the edge.", "The masses are averaged over magnetic domains.", "The moments are held in their order, which a real crystal may have lost at 300 K. Another order, even of nearly the same energy, can halve or double a heavy mass.", "These masses can depend strongly on the U, and with the same U two codes differed by a quarter in one of our tests. Real carriers in such a crystal may hop as small polarons, which are left out.", "The remaining notes are on the crystal's structure and ground state.", "In our tests on oxides of divalent Mn or Ni, the gap in r²SCAN with a U was mostly too narrow, by up to 1.8 eV.", "r²SCAN+U can choose the wrong magnetic order, or give one to a crystal that really has none."], "structure": {"cell": {"a": 5.771, "b": 5.753, "c": 9.963, "beta": 125.31}, "sites": [["Ni", "2a", 0, 0, 0], ["Ac", "4e", 0.2434, 0.0255, 0.7494], ["Sn", "2d", 0.5, 0, 0.5], ["O", "4e", 0.1855, 0.2202, 0.4615], ["O", "4e", 0.2417, 0.7229, 0.461], ["O", "4e", 0.3237, 0.0131, 0.252]], "relaxed_in": "r²SCAN+U (U = 2.4 eV on Ni)", "starting_structure": "a calculated one from the Alexandria database"}, "values": {"electron_mass_mₑ": 1.4, "electron_masses_by_direction_mₑ": {"normal to the ab plane": 1.1, "along b": 1.5, "along a": 1.7}, "electron_density_of_states_mass_mₑ": 1.5, "effective_density_of_conduction_states_at_300_K_per_cm3": 4.7e+19, "distance_to_the_next_conduction_band_of_its_spin_eV": 0.01, "hole_mass_mₑ": 1.1, "hole_masses_by_direction_mₑ": {"normal to the ab plane": 0.75, "along a": 1.4, "along b": 1.4}, "hole_density_of_states_mass_mₑ": 2.3, "effective_density_of_valence_states_at_300_K_per_cm3": 9e+19, "distance_to_the_next_valence_band_of_its_spin_eV": 0.12}, "ground_state": {"method": "r²SCAN+U", "program": "dft", "energy_above_hull_meV_per_atom": 0, "magnetic_order": "antiferromagnetic"}, "notes_on_the_results": {"notes": ["The magnetic cell is twice as large as the crystal's primitive cell. That folds the bands, so the next band can be the same one, brought from another wavevector."]}, "run_times": {"this_property": ["r²SCAN+U single point with band energies, 10 runs (40 atoms, 96 k-points, spin-polarised): from 3.5 min (bands at 1 k-point) to 12 min (bands at 160 k-points) on 16 vCPUs, summing to 67 min.", "BoltzTraP2, band interpolation and Boltzmann transport (40 atoms, 14 bands, 810 irreducible k-points): 27 s on 4 vCPUs (AMD EPYC).", "Together these used 18 vCPU-hours."]}}